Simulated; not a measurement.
{"kind": "a ferroelectric domain wall in a random alloy", "material": "Zn₀.₈₃₃Mg₀.₁₆₇O", "phase": "wurtzite (P6₃mc), whose non-polar parent has flat hexagonal layers. That phase is assumed, and needn't be the stable one, nor switch in practice", "condition": "on its own relaxed lattice", "wall": "180° wall on (10-10), the zigzag inversion boundary IDB*", "method": "Plane-wave PAW DFT at 0 K, with no applied field and no zero-point energy, in the DFT code, whose builds are named with the runs below. The main method is r²SCAN+rVV10, on whose forces the structures were relaxed. The periodic cell has 216 sites and two walls, and is 25 Å long. It holds one random arrangement (number 3), with the guests spread evenly over the planes, and its lattice is the single domain's, relaxed in the host's shape. The wall's energy is the mean of four walls, from two cells in which the domains have changed places, so that the alloy's local preference for either domain cancels. One wall was then put at four places, 2.8 Å apart, which climbing elastic bands join, with the wall held flat, so that all the rows of atoms in one plane reverse together. A wall that moves row by row meets lower barriers. The learned potential PET-MAD proposed starts and steps. It relaxed 6 shaken copies of each single domain, 11 of each place of the wall and several starting paths for each band, and DFT tried the lowest. A copy of a single domain in which a row had reversed wasn't counted, though in a rich alloy one can be lower. The values in r²SCAN, PBEsol, LDA and HSE06 are single points on the main method's structures, stretched as each one's lattice of the pure host is, which tend to agree better than separate relaxations would. In a rich alloy the pure host's stretch leaves the other methods under stress. The DFT code's energies are on a shifted 2×2×1 k-mesh, at a cutoff of 540 eV (510 in HSE06). Its search for lower electronic states was on for each of those points, which were closed shells, without spin.", "numerical_checks": "One arrangement in a small cell is only a sample. Along one series of AlScN the wall's energy strayed from a smooth trend by up to about 20%. Barriers hold only for the cell that is named, since in AlN eight lone defects' effects on one changed by 100% of their mean size, on average, in a cell of twice the area.", "series": ["The 180° wall on (10-10), the zigzag inversion boundary IDB*, in ZnO alloyed with Mg, in arrangement 3, changing the share of its Zn that is replaced", "The 180° wall on (10-10), the zigzag inversion boundary IDB*, in ZnO with about 17% of its Zn replaced, in arrangement 3, changing the guests"], "lab_check": "No measured barrier or binding energy was found, nor any directly measured wall energy, so those are unchecked. The main method met five of six marks on walls' structure and gap, which were set beforehand. At GaN's (10-10) wall one domain's Ga layers lie 7.5 pm along c from the other's N layers, against a measured 8 ± 1 (7% less), and the wall expands by 4.7 pm, against 0 ± 4, which is the miss (1.7% of the planes' spacing; Labat et al., doi:10.1021/acsnano.5b03857). That plane is lower than (11-20), as is seen. The gap there is unchanged within 0.4%, where luminescence suggests a fall of 0.55% (arXiv:1607.04036). That met its mark only barely, so small changes of a gap shouldn't be trusted. In GaN with 31% Sc, the steps between facing columns are 2% larger for the metals, and 15% smaller for N, than those imaged in a film that its authors modelled at that share (arXiv:2312.08645).", "wall_energy_mJ_per_m2": {"r²SCAN+rVV10": 177, "r²SCAN": 161, "PBEsol": 157, "LDA": 181, "HSE06": 141}, "mean_barrier_of_the_three_steps_in_both_directions_mJ_per_m2": {"r²SCAN+rVV10": 231, "r²SCAN": 226, "PBEsol": 223, "LDA": 249, "HSE06": 224}, "agreement": "The methods agree on the sign of the wall's energy, and span 22% of the largest value. The methods agree on the sign of the mean barrier to one step of the wall, and span 10% of the largest value.", "frame": "The wall lies in the xy plane, with the domain A above it and B below, and a step moves it upwards, so that B grows. From the non-polar parent, A's cations are shifted against its anions towards +x, and B's towards −x, and at a 90° wall both towards +z as well. A row is a line of atoms along x.", "steps": [{"band": 1, "cations_in_the_rows_that_reverse": {"Zn": 10, "Mg": 2}, "barrier_upwards_and_downwards_eV": {"r²SCAN+rVV10": [1.473, 1.435], "r²SCAN": [1.453, 1.415], "PBEsol": [1.436, 1.408], "LDA": [1.56, 1.54], "HSE06": [1.443, 1.407]}}, {"band": 2, "cations_in_the_rows_that_reverse": {"Zn": 10, "Mg": 2}, "barrier_upwards_and_downwards_eV": {"r²SCAN+rVV10": [1.409, 1.448], "r²SCAN": [1.389, 1.428], "PBEsol": [1.36, 1.39], "LDA": [1.484, 1.506], "HSE06": [1.387, 1.423]}}, {"band": 3, "cations_in_the_rows_that_reverse": {"Zn": 10, "Mg": 2}, "barrier_upwards_and_downwards_eV": {"r²SCAN+rVV10": [1.463, 1.443], "r²SCAN": [1.443, 1.423], "PBEsol": [1.424, 1.412], "LDA": [1.547, 1.547], "HSE06": [1.432, 1.42]}}], "in_r²SCAN+rVV10": {"lattice_Å": {"a": 3.232, "c": 5.179}, "shift_between_the_domains_as_a_share_of_the_pure_host's": 0.984, "wall's_area_in_the_cell_Å2": 100.4, "pure_host's_wall_energy_mJ_per_m2": 185, "bonds_and_charges": {"about": "An ion's neighbours are the counter-ions within 1.27 times the mean of its three shortest bonds.", "in_a_single_domain": {"Zn": {"ions_by_number_of_neighbours": {"4": 90}, "shortest_mean_longest_bond_Å": [1.959, 1.969, 1.982], "least_and_most_Bader_charge": [1.28, 1.29]}, "O": {"least_and_most_Bader_charge": [-1.6, -1.29]}, "Mg": {"ions_by_number_of_neighbours": {"4": 18}, "shortest_mean_longest_bond_Å": [1.952, 1.959, 1.969], "least_and_most_Bader_charge": [1.73, 1.74]}}, "within_2.9_Å_of_the_walls": {"Zn": {"ions_by_number_of_neighbours": {"4": 40}, "shortest_mean_longest_bond_Å": [1.941, 1.968, 2.036], "least_and_most_Bader_charge": [1.28, 1.29]}, "O": {"least_and_most_Bader_charge": [-1.5, -1.29]}, "Mg": {"ions_by_number_of_neighbours": {"4": 8}, "shortest_mean_longest_bond_Å": [1.938, 1.955, 2.002], "least_and_most_Bader_charge": [1.74, 1.74]}}}}, "gap_on_the_k-mesh,_which_misses_Γ,_in_a_single_domain_and_with_the_walls_eV": {"r²SCAN+rVV10": [2.29, 2.31], "HSE06": [3.53, 3.55]}, "structure_in_r²SCAN+rVV10": {"about": "The atoms within 2.9 Å of the plane where the domains were joined, in Å.", "cell": [[10.358, 0.0, 0.0], [0.0, 9.695, 0.0], [-0.008, 1.612, 25.312]], "atoms": ["Zn -0.257 6.442 -1.877", "O 2.944 6.464 -1.893", "Zn -0.258 0.031 -1.886", "O 2.939 -0.001 -1.890", "Zn -0.255 3.220 -1.883", "O 2.936 3.225 -1.902", "Zn 4.920 6.472 -1.879", "O 8.124 6.465 -1.890", "Zn 4.913 -0.019 -1.887", "O 8.122 0.003 -1.898", "Zn 4.910 3.240 -1.884", "O 8.125 3.229 -1.909", "Zn 2.334 8.077 -0.994", "O 0.298 8.083 -0.963", "Mg 2.372 1.617 -0.966", "O 0.370 1.620 -0.963", "Zn 2.373 4.840 -0.977", "O 0.341 4.837 -0.956", "Mg 7.549 8.085 -0.973", "O 5.553 8.079 -0.979", "Zn 7.516 1.618 -1.009", "O 5.482 1.613 -0.963", "Zn 7.539 4.841 -0.991", "O 5.508 4.850 -0.973", "Zn 0.377 8.072 1.008", "O 2.403 8.079 0.974", "Mg 0.376 1.615 0.996", "O 2.376 1.612 0.990", "Zn 0.394 4.849 1.011", "O 2.422 4.845 0.989", "Zn 5.572 8.081 0.989", "O 7.601 8.064 0.979", "Zn 5.578 1.615 1.002", "O 7.609 1.613 0.961", "Zn 5.551 4.837 0.989", "O 7.579 4.849 0.973", "Zn 2.995 9.699 1.894", "O -0.204 9.695 1.911", "Zn 2.994 3.212 1.905", "O -0.204 3.229 1.911", "Zn 3.007 6.472 1.894", "O -0.225 6.458 1.912", "Zn 8.173 9.682 1.891", "O 4.973 9.693 1.903", "Zn 8.178 3.239 1.882", "O 4.974 3.224 1.912", "Mg 8.170 6.451 1.895", "O 4.988 6.464 1.908"]}, "run_times": ["r²SCAN+rVV10 relaxation of the unit cell, with starts or steps proposed by the learned potential PET-MAD, and its Berry phases (4 atoms): 22 s on 8 vCPUs (AMD EPYC).", "r²SCAN+rVV10 relaxations and elastic bands of a clean wall in the DFT code, with starts or steps proposed by the learned potential PET-MAD (36 atoms): 310 s on 8 vCPUs (AMD EPYC).", "r²SCAN+rVV10 single points, with a search for lower electronic states (36 atoms): 49 s on 8 vCPUs (AMD EPYC).", "r²SCAN+rVV10 relaxations of the alloy's two single domains, in the DFT code, with starts or steps proposed by the learned potential PET-MAD (216 atoms): 333 s on 16 vCPUs (AMD EPYC).", "r²SCAN+rVV10 relaxations of the alloy with the wall at one place, in the DFT code, with starts or steps proposed by the learned potential PET-MAD, 5 runs (216 atoms): 185 to 586 s each on 16 vCPUs (AMD EPYC, Intel Xeon).", "r²SCAN+rVV10 elastic bands of one step of the wall, in the DFT code, with starts or steps proposed by the learned potential PET-MAD, 3 runs (216 atoms): 1,261 to 1,720 s each on 16 vCPUs (Intel Xeon).", "r²SCAN+rVV10 single points, with a search for lower electronic states (216 atoms): 1,247 s on 16 vCPUs (Intel Xeon).", "r²SCAN relaxation of the unit cell, with starts or steps proposed by the learned potential PET-MAD, and its Berry phases (4 atoms): 23 s on 8 vCPUs (AMD EPYC).", "r²SCAN single points, with a search for lower electronic states (216 atoms): 684 s on 16 vCPUs (Intel Xeon).", "PBEsol relaxation of the unit cell, with starts or steps proposed by the learned potential PET-MAD, and its Berry phases (4 atoms): 19 s on 8 vCPUs (AMD EPYC).", "PBEsol single points, with a search for lower electronic states (216 atoms): 1,358 s on 16 vCPUs (Intel Xeon).", "LDA relaxation of the unit cell, with starts or steps proposed by the learned potential PET-MAD, and its Berry phases (4 atoms): 22 s on 8 vCPUs (AMD EPYC).", "LDA single points, with a search for lower electronic states (216 atoms): 479 s on 16 vCPUs (AMD EPYC).", "HSE06 relaxation of the unit cell, with starts or steps proposed by the learned potential PET-MAD (4 atoms): 25 s on 8 vCPUs (AMD EPYC).", "HSE06 single points, with a search for lower electronic states (216 atoms): 7,976 s on 32 vCPUs (AMD EPYC)."]}